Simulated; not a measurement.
{"formula": "CaAgCuF6", "space_group": "P-31c", "property": "magnetic ground state among collinear orders", "method": {"name": "r²SCAN", "program": "dft", "known_error": "On insulators without a U in our tests, it told rightly whether a magnet has a net moment or is an antiferromagnet in 124 of 135, missed measured ordered moments by 0.4 μB on average, and gave an order to 9 of 22 that really have none. Its competing phases and elements may have used one too. Put on one zero, their energies agreed within 0.13 meV per atom in nine of ten, but about one magnetic run in fifty ended in another state."}, "notes": ["The moments are spins alone, and a site's is that within a sphere whose radius is about 0.4 of its atom's shortest bond."], "caution": "Some of these results are doubtful; see the notes after them.", "values": {"magnetic_order": "antiferromagnetic", "kind_of_order_is_decided_in_this_method": true, "net_moment_μB_per_formula_unit": 0.0, "site_moments_μB": {"Cu": [1.09, -1.09], "F": [0.1, -0.1]}, "list_of_orders": [{"order": "the ground state's order (spins opposed in none of the Cu–Cu pairs at 5.59 Å and all at 5.62 Å)", "energy_meV_per_magnetic_atom": -10.4}, {"order": "spins opposed in 2/3 of the Cu–Cu pairs at 5.59 Å and 1/3 at 5.62 Å", "energy_meV_per_magnetic_atom": -7.4}, {"order": "spins opposed in 2/3 of the Cu–Cu pairs at 5.59 Å and half at 5.62 Å", "energy_meV_per_magnetic_atom": -6.9}, {"order": "spins opposed in 2/3 of the Cu–Cu pairs at 5.59 Å and 2/3 at 5.62 Å", "energy_meV_per_magnetic_atom": -6.0}, {"order": "parallel spins", "energy_meV_per_magnetic_atom": 0}]}, "structure": {"cell": {"a": 5.592, "c": 9.194}, "sites": [["Ag", "2b", 0, 0, 0], ["Ca", "2c", "1/3", "2/3", 0.25], ["Cu", "2d", "2/3", "1/3", 0.25], ["F", "12i", 0.0461, 0.3797, 0.6349]], "relaxed_in": "r²SCAN", "starting_structure": "a calculated one from the Alexandria database"}, "ground_state": {"method": "r²SCAN", "program": "dft", "energy_above_hull_meV_per_atom": 65}, "notes_on_the_results": {"notes": ["By their coarse meshes of k-points, the list's energies can be several meV off.", "Spins are parallel out to 5.59 Å, and opposed in all of the Cu–Cu pairs at 5.62 Å and in all at 7.93 Å. The spins form alternating (001) layers, 4.6 Å apart.", "This is the lowest state found from seven collinear starts. The list's distances and energies, per Cu, are from rougher runs with fewer k-points, on the structure relaxed from parallel spins. With the full k-points, and relaxed only where that promised a gain, this state lies 10.3 meV per Cu below parallel spins. Relaxing this order promised next to no gain, so its structure is the one to which the parallel start relaxed. The list leaves out further states, from −5.4 up.", "Without a U, the gap in r²SCAN of a compound with moments on an open d shell can be several times too narrow."]}}